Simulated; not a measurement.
{"formula": "La2PdAu3Ge4", "space_group": "P4mm", "property": "relaxed structure and formation energy", "method": {"name": "r²SCAN", "program": "our DFT code", "known_error": "On alloys and other crystals with few anions or none in our tests, it missed measured formation enthalpies by 0.05 eV per atom and volumes by 1.5% on average. Its competing phases and elements may have used any of our builds. Put on one zero, their energies agreed within 0.13 meV per atom in nine of ten, but about one magnetic run in fifty ended in another state."}, "notes": ["A learned potential took the relaxation's first steps, and DFT finished it. No distortion of lower symmetry was looked for, except any that an order of spins or orbitals brings, so the crystal may be unstable against one.", "The values with spin–orbit coupling rest on a further run, with no atom moved. All the others leave it out. In our tests on six compounds, our DFT code and VASP differed by 0.01 eV per atom on average in the coupling's effect on the formation energy.", "The hull is built from a list of measured and predicted phases of these elements, in the same method. Most of those were relaxed by a learned potential and then loosely by DFT, which in a few left the potential's cell as it was.", "In our tests the cohesive energies of 22 transition metals missed by 0.4 eV per atom on average, and a compound carries its elements' errors in proportion.", "The states at the Fermi level are averaged over about 0.1 eV.", "A label such as La1 counts that element's sites, in the structure's order.", "The formation energy is relative to double hcp La, fcc Pd (ferromagnetic in r²SCAN, unlike the real metal; the moments lower that metal by about 10 meV per Pd atom), fcc Au and diamond Ge.", "Our list of phases has no other structure of this formula, so none was compared."], "values": {"formation_energy_eV_per_atom": -0.721, "energy_above_hull_meV_per_atom": 0, "cohesive_energy_eV_per_atom": 4.5, "band_gap_eV": 0.0, "states_at_fermi_level_per_eV_per_atom": 0.39, "unenhanced_sommerfeld_coefficient_mJ_per_K2_per_mol_of_atoms": 0.91, "density_g_per_cm3": 10.2, "volume_Å3_per_atom": 20.61, "magnetic_order": "none", "formation_energy_with_spin_orbit_eV_per_atom": -0.735, "band_gap_with_spin_orbit_eV": 0.0, "states_at_fermi_level_with_spin_orbit_per_eV_per_atom": 0.38, "dimensions_of_bonding": 3, "is_polar": true, "nearest_neighbours_Å": {"Pd–Ge": 2.47, "Au–Ge": 2.5, "La–Ge": 3.34, "La–Au": 3.38}, "neighbours": {"La1": "8 Au (4 at 3.38 and 4 at 3.47 Å) and 8 Ge (4 at 3.40 and 4 at 3.43 Å)", "La2": "8 Ge (4 at 3.34 and 4 at 3.37 Å), 4 Au at 3.41 Å and 4 Pd at 3.43 Å [1 more Ge at 3.96 Å]", "Pd": "5 Ge (1 at 2.47 and 4 at 2.51 Å) and 4 La at 3.43 Å", "Au1": "5 Ge (1 at 2.50 and 4 at 2.62 Å) and 4 La at 3.38 Å", "Au2": "4 Ge (2 at 2.63 and 2 at 2.67 Å), 4 Au at 3.15 Å and 4 La (2 at 3.41 and 2 at 3.47 Å)", "Ge1": "1 Pd at 2.47 Å, 4 Au at 2.67 Å and 4 La at 3.34 Å", "Ge2": "5 Au (1 at 2.50 and 4 at 2.63 Å) and 4 La at 3.40 Å [1 more La at 3.96 Å]", "Ge3": "2 Pd at 2.51 Å, 2 Au at 2.62 Å, 4 Ge at 3.15 Å and 4 La (2 at 3.37 and 2 at 3.43 Å)"}, "lowest_mixture_of_other_formulas": [{"formula": "LaAu2Ge2", "space_group": "I4/mmm", "share_of_atoms": 0.5, "formation_energy_eV_per_atom": -0.643, "structure_is_by_analogy": true}, {"formula": "LaPdAuGe2", "space_group": "P4/nmm", "share_of_atoms": 0.5, "formation_energy_eV_per_atom": -0.79, "structure_is_by_analogy": true}], "energy_above_that_mixture_meV_per_atom": -4}, "structure": {"cell": {"a": 4.459, "c": 10.365}, "sites": [["La", "1a", 0, 0, 0], ["La", "1b", 0.5, 0.5, 0.4947], ["Pd", "1a", 0, 0, 0.3634], ["Au", "1b", 0.5, 0.5, 0.1179], ["Au", "2c", 0.5, 0, 0.743], ["Ge", "1a", 0, 0, 0.6016], ["Ge", "1b", 0.5, 0.5, 0.8771], ["Ge", "2c", 0.5, 0, 0.2515]], "relaxed_in": "r²SCAN", "before_relaxation": {"source": "a calculated one, made by putting other elements into a structure from the Materials Project or the Crystallography Open Database and relaxing it with the learned potential PET-OMat", "space_group": "P4mm", "cell": {"a": 4.515, "c": 10.318}, "sites": [["La", "1a", 0, 0, 0], ["La", "1b", 0.5, 0.5, 0.4965], ["Pd", "1a", 0, 0, 0.364], ["Au", "1b", 0.5, 0.5, 0.1205], ["Au", "2c", 0.5, 0, 0.7448], ["Ge", "1a", 0, 0, 0.6035], ["Ge", "1b", 0.5, 0.5, 0.8776], ["Ge", "2c", 0.5, 0, 0.2527]]}}, "notes_on_the_results": {"notes": ["No lower state came from starting with parallel or opposed spins."]}, "run_times": {"relaxation_and_ground_state": ["The learned potential PET-MAD, first guess at the structure, which DFT may not use (10 atoms): 9 s on 4 vCPUs (AMD EPYC).", "Our DFT code, r²SCAN single point, 8 runs (10 atoms): from 15 s (192 k-points, light settings) to 30 s (432 k-points) on 4 vCPUs (AMD EPYC), summing to 3.2 min.", "Our DFT code, r²SCAN single point, 4 runs (20 atoms, spin-polarised, light settings): from 22 s (98 k-points) to 39 s (96 k-points) on 16 vCPUs (AMD EPYC), summing to 1.9 min.", "Our DFT code, r²SCAN relaxation (10 atoms, 196 k-points, 5 steps): 11 s on 16 vCPUs (AMD EPYC).", "Our DFT code, r²SCAN single point with band energies (10 atoms, 256 k-points, bands at 121 k-points): 18 s on 16 vCPUs (AMD EPYC).", "Our DFT code, r²SCAN single point with density of states (10 atoms, 147 k-points, 1,176-point k-mesh for the density of states): 16 s on 16 vCPUs (AMD EPYC).", "Our DFT code, r²SCAN+SOC single point with density of states (10 atoms, 147 k-points, 1,176-point k-mesh for the density of states): 45 s on 16 vCPUs (AMD EPYC).", "Together these used 67 vCPU-minutes."]}}